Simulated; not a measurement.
{"series": "BCl3*, on the clean faces of conductors", "what_changes": "the face", "about": "These values are gathered from the members' own records, and the series may have further members that aren't given here. A pair of members is compared in the methods that have both. The methods disagree on it if two put it in opposite orders, each by more than any stated margin, and it's otherwise too close to tell if one is within that margin. Signs are counted likewise. A percentage is null where the mean size is within the margin. Agreement between methods doesn't show that they're right.", "quantities": [{"quantity": "the energy of BCl3(g) → BCl3*, in eV", "methods_and_checks": ["Plane-wave PAW DFT. rev-vdW-DF2 made the structures and vibrations, from starts that learned potentials proposed, and r²SCAN+rVV10, optB88-vdW and RPBE are single points on those structures. optB88-vdW is close kin to rev-vdW-DF2, so their agreement shows little, and RPBE has no dispersion, so it binds large fragments too weakly. A star marks what is adsorbed. Each fragment is alone in its cell on a clean face, where a film that grows is crowded and rough. Energies are electronic, with no zero-point energy unless they say so. Against 9 binding energies of H, O and small molecules on Ru, Rh and Ir, derived from measurements, the mean absolute error was 0.33 eV (29% of the mean size) in rev-vdW-DF2, 0.49 (43%) in r²SCAN+rVV10, 0.33 (29%) in optB88-vdW and 0.29 (25%) in RPBE. In rev-vdW-DF2, all of them were too strong. RPBE's error is mostly that of NH₃ and two alkanes, which it binds too weakly or not at all. In rev-vdW-DF2, 7 differences between them of over 0.2 eV (0.61 on average) were 25% off, and 100% had the right sign. So rev-vdW-DF2 missed our pass mark (0.2 eV and 25%, with differences under 50% off and 85% right in sign). Trends between faces are barely tested. No measured case had a halogen, a precursor or a large ligand, or was on Mo or a compound."], "members": [{"member": "Co(0001)", "rev-vdW-DF2": -1.29, "r²SCAN+rVV10": -1.51, "optB88-vdW": -1.23, "RPBE": 0.05}, {"member": "Cu(111)", "rev-vdW-DF2": -0.41, "r²SCAN+rVV10": -0.8, "optB88-vdW": -0.4, "RPBE": 0.73}, {"member": "Ir(111)", "rev-vdW-DF2": -1.26, "r²SCAN+rVV10": -1.58, "optB88-vdW": -1.23, "RPBE": 0.02}, {"member": "Mo(110)", "rev-vdW-DF2": -2.15, "r²SCAN+rVV10": -2.38, "optB88-vdW": -2.1, "RPBE": -0.96}, {"member": "Mo(111)", "rev-vdW-DF2": -2.58, "r²SCAN+rVV10": -2.89, "optB88-vdW": -2.62, "RPBE": -1.54}, {"member": "Mo(321)", "note": "In DFT 2 of its 5 starts didn't stay whole, and the lowest of those became BCl* + 2 Cl*, so this minimum may be a high and short-lived one, whose energy is no guide to how strongly the face binds it.", "rev-vdW-DF2": -2.36, "r²SCAN+rVV10": -2.66, "optB88-vdW": -2.32, "RPBE": -1.3}, {"member": "Ni(111)", "rev-vdW-DF2": -1.14, "r²SCAN+rVV10": -1.55, "optB88-vdW": -1.09, "RPBE": 0.16}, {"member": "Rh(100)", "rev-vdW-DF2": -1.62, "r²SCAN+rVV10": -2.02, "optB88-vdW": -1.56, "RPBE": -0.27}, {"member": "Rh(111)", "rev-vdW-DF2": -1.41, "r²SCAN+rVV10": -1.76, "optB88-vdW": -1.41, "RPBE": -0.04}, {"member": "Rh(211)", "rev-vdW-DF2": -1.79, "r²SCAN+rVV10": -2.16, "optB88-vdW": -1.73, "RPBE": -0.64}, {"member": "Ru(0001)", "rev-vdW-DF2": -1.66, "r²SCAN+rVV10": -2.03, "optB88-vdW": -1.54, "RPBE": -0.31}, {"member": "W(110)", "rev-vdW-DF2": -2.1, "r²SCAN+rVV10": -2.39, "optB88-vdW": -2.01, "RPBE": -0.9}], "agreement": {"margin": 0.05, "all methods but RPBE": {"on_each_member's_sign": {"agree": 12, "disagree": 0}, "on_each_pair's_order": {"agree": 61, "disagree": 0, "too_close_to_tell": 5}}, "all methods": {"on_each_member's_sign": {"agree": 7, "disagree": 2, "too_close_to_tell": 3}, "on_each_pair's_order": {"agree": 61, "disagree": 0, "too_close_to_tell": 5}}, "r²SCAN+rVV10 against rev-vdW-DF2": {"on_each_member's_sign": {"agree": 12, "disagree": 0}, "on_each_pair's_order": {"agree": 61, "disagree": 0, "too_close_to_tell": 5}, "mean_difference": -0.33, "mean_absolute_difference_as_percent_of_the_mean_size": 20.0, "mean_absolute_difference_in_changes_between_members_as_percent_of_their_mean_size": 10.5}, "optB88-vdW against rev-vdW-DF2": {"on_each_member's_sign": {"agree": 12, "disagree": 0}, "on_each_pair's_order": {"agree": 63, "disagree": 0, "too_close_to_tell": 3}, "mean_difference": 0.0442, "mean_absolute_difference_as_percent_of_the_mean_size": 3.1, "mean_absolute_difference_in_changes_between_members_as_percent_of_their_mean_size": 6.8}, "RPBE against rev-vdW-DF2": {"on_each_member's_sign": {"agree": 7, "disagree": 2, "too_close_to_tell": 3}, "on_each_pair's_order": {"agree": 63, "disagree": 0, "too_close_to_tell": 3}, "mean_difference": 1.23, "mean_absolute_difference_as_percent_of_the_mean_size": 74.7, "mean_absolute_difference_in_changes_between_members_as_percent_of_their_mean_size": 19.6}}}]}